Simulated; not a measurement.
{"what": "The passage of one Sn atom through monolayer 1T-ZrS₂ with no defect.", "series": ["Metals through monolayer 1T-ZrS₂ with no defect (the metal changes)", "Sn through openings in monolayer 1T-ZrS₂ (the opening changes)", "Sn through sheets with no defect (the sheet changes)"], "method": "Plane-wave PAW DFT in our DFT code, with a smooth cutoff about 330 eV, Gaussian smearing of 0.01 eV, a dipole correction and a search for lower electronic states at each minimum and top. Structures, and every value that names no other method, are from r²SCAN+rVV10 on Γ alone, at its own lattice constant. The values of HSE06+rVV10, rev-vdW-DF2, RPBE are single points at those structures, and not their own minima or saddles. HSE06's rVV10 has our DFT code's own fitted damping. RPBE has no dispersion. Each value under energies includes the change that r²SCAN+rVV10 gave on a Γ-centred 3×3 k-mesh. The periodic cell is neutral, with one guest, and the sheet free-standing, with no substrate, metal film or field. Energies are static, with no zero-point or thermal terms, and with collinear spin and no spin–orbit coupling.", "search": "The learned potential PET-MAD-S 1.6 proposed the structures: it dropped the atom on up to ten spots of each face (or of one, where they're alike) and put it at 16 random places in the sheet, all within 2.4 Å of the cell's middle, and relaxed 9 ways through, of which 2 had their minima relaxed in DFT. The minima and tops given here were then relaxed in r²SCAN+rVV10, with every atom free and the cell fixed, the tops by a climbing elastic band. The atom was also dropped on any of the usual sites that those lacked in r²SCAN+rVV10 itself. The path is the lowest over all those hops, which may be joined through copies by symmetry. Hops that looked far lower than the highest weren't climbed. No path was tried on which the atom stays behind in place of one of the sheet's, so a lower route may exist. The landings and the path were chosen on the coarser k-mesh. In choosing the deepest minimum, one more within 0.15 eV of the lowest was also compared on the finer one.", "lab_check": "The barriers are unchecked, as we found no measured one for a metal's passage through a known opening. Against related measurements, mostly on supported sheets or bulk crystals, r²SCAN+rVV10 missed two of our marks. Taking a top under the free atom's energy plus 0.3 eV as passable, it gave 4 of 5 reported outcomes (3 of them inferred with DFT's help), but not the only one that was blocked, Au at bilayer silica. For K on graphene it gave a binding 46% (0.46 eV) stronger, and a height just over 7% lower, than those on graphite, against marks of 25% and 7%. It met our marks on 6 bond lengths in graphene's holes (1.2% off on average; 4 are EXAFS fits of N-doped carbon powders) and on adatoms' sites and magnetism (5 of 6 right, but not Co's site).", "known_errors": "The search can miss a lower path or minimum. A second one, with other random starts and twice the effort, moved 5 of 58 random cases' barriers by over 0.1 eV: one down by 0.4 eV (53%), and four up by 8 to 14%. Another learned potential led DFT to a barrier over 0.1 eV lower in 2 of 27 (by 4 to 5%), and to such a deeper minimum in 1 of 28 (by 7% of its binding). Cells about twice as large moved 10 barriers by 0.05 eV on average (1.5% of their mean, but 45% of the smallest), and their binding energies by up to 7%, though the cases that depend most on the k-mesh weren't among them. In 4 cases VASP, on the same structures, differed by up to 0.02 eV in the barrier (at most 8%) and up to 0.13 eV in the binding energy (29% of that one).", "definitions": "A minimum counts if the guest has pulled none of the sheet's atoms from its place, or else only where no other was found. A landing is the lowest such one that an atom dropped from that side relaxed into, which can lie within the sheet, or at which the proposed paths stopped at over 1.9 Å from the middle on that side, if the way from there has the same top. A barrier is the path's top over that landing, so it leaves out the energy to get away again afterwards. The binding energy is the free atom's and the empty sheet's, less that of the deepest minimum that counts, which needn't lie on the path. A height is over the sheet's middle plane, as that lies about the atom. The solid metal is β-Sn.", "doubts": ["Some of these results are doubtful; see the notes after them."], "empty_sheet": {"cell": "Zr16S32", "unstrained_lattice_constant_A": 3.678, "faces_are_alike": true, "widest_straight_channel_radius_to_the_nuclei_A": 1.21, "cell_moment_muB": {"r²SCAN+rVV10": 0.0, "HSE06+rVV10": 0.0, "rev-vdW-DF2": 0.0, "RPBE": 0.0}, "highest_filled_and_lowest_empty_level_from_the_upper_vacuum_eV": {"r²SCAN+rVV10": [-6.78, -5.27], "HSE06+rVV10": [-7.12, -5.12]}}, "free_atom_moment_muB": {"r²SCAN+rVV10": 2.0, "HSE06+rVV10": 2.0, "rev-vdW-DF2": 2.0, "RPBE": 2.0}, "outcome": "In r²SCAN+rVV10 the cell's moment is 2 μB at the upper landing and 0 at the top, so the barrier assumes that the spin changes freely on the way.", "energies": {"barrier_from_above_eV": {"r²SCAN+rVV10": 4.08, "HSE06+rVV10": 3.83, "rev-vdW-DF2": 3.92, "RPBE": 3.85}, "binding_energy_eV": {"r²SCAN+rVV10": 2.45, "HSE06+rVV10": 2.33, "rev-vdW-DF2": 2.68, "RPBE": 2.09}, "top_over_the_free_atom_eV": {"r²SCAN+rVV10": 1.63, "HSE06+rVV10": 1.5, "rev-vdW-DF2": 1.24, "RPBE": 1.76}, "deepest_minimum_over_the_solid_metal_eV": {"r²SCAN+rVV10": 0.94}, "top_over_the_solid_metal_eV": {"r²SCAN+rVV10": 5.02}}, "agreement": {"barrier_from_above": "The 4 functionals span 0.25 eV (6% of r²SCAN+rVV10's value), and agree on the sign.", "binding_energy": "The 4 functionals span 0.59 eV (24% of r²SCAN+rVV10's value), and agree on the sign.", "top_over_the_free_atom": "The 4 functionals span 0.52 eV (32% of r²SCAN+rVV10's value), and agree on the sign."}, "rates": {"about": "log₁₀ of the passages a second of an atom at the upper landing, by Arrhenius's law with an assumed, and not calculated, attempt frequency of 10¹³ per second. It leaves out getting away on the far side, and the atom's leaving by easier ways.", "at_100_C": {"r²SCAN+rVV10": -42.1, "HSE06+rVV10": -38.7, "rev-vdW-DF2": -39.9, "RPBE": -39.0, "spread_in_decades": 3.4}, "at_400_C": {"r²SCAN+rVV10": -17.5, "HSE06+rVV10": -15.7, "rev-vdW-DF2": -16.3, "RPBE": -15.8, "spread_in_decades": 1.9}}, "landing_from_above": {"height_A": 3.25, "nearest_neighbours_A": {"S": [2.6, 2.6, 2.6], "Zr": [3.42]}, "guest_hirshfeld_moment_muB": 0.03, "guest_bader_charge_e": 1.11, "largest_move_of_a_sheet_atom_A": 0.42, "cell_moment_muB": {"r²SCAN+rVV10": 2.0, "HSE06+rVV10": 2.0, "rev-vdW-DF2": 2.0, "RPBE": 2.0}, "about_the_moments": "On the finer k-mesh r²SCAN+rVV10 gives the cell 0.0 μB, so these moments, and the splitting of any levels, come partly from the coarser one.", "highest_filled_and_lowest_empty_level_from_the_upper_vacuum_eV": {"r²SCAN+rVV10": [-4.87, -4.76], "HSE06+rVV10": [-4.87, -4.59]}}, "top_of_the_path": {"height_A": -0.84, "nearest_neighbours_A": {"S": [2.5, 2.59], "Zr": [2.75, 2.75, 3.2, 3.26]}, "guest_hirshfeld_moment_muB": 0.0, "guest_bader_charge_e": 0.35, "sheet_bonds_opened": ["S–Zr from 2.57 to 4.63 Å", "S–Zr from 2.57 to 4.85 Å", "S–Zr from 2.57 to 3.38 Å"], "largest_move_of_a_sheet_atom_A": 1.45, "cell_moment_muB": {"r²SCAN+rVV10": 0.0, "HSE06+rVV10": 0.0, "rev-vdW-DF2": 0.0, "RPBE": 0.0}, "highest_filled_and_lowest_empty_level_from_the_upper_vacuum_eV": {"r²SCAN+rVV10": [-6.02, -5.11], "HSE06+rVV10": [-6.25, -4.97]}, "energy_of_bending_the_sheet_alone_eV": 4.28}, "path": {"about": "From above to below, in r²SCAN+rVV10, without the finer mesh. Energies count from the landing from above, and the images' include the smearing's entropy.", "steps": [{"minimum_eV": 0.0, "height_A": 3.25, "nearest_neighbours_A": {"S": [2.6, 2.6, 2.6], "Zr": [3.42]}}, {"hop": "climbed", "top_eV": 3.92, "images_height_A": [3.25, 3.06, 1.92, 1.09, 0.26, -0.84, -1.33, -2.59, -3.25], "images_eV": [0.0, 0.93, 2.95, 3.79, 3.73, 3.92, 3.58, 1.82, 0.0], "images_cell_moment_muB": [2.0, 2.0, 0.0, 0.0, 0.0, 0.0, 0.0, 0.0, 2.0], "its_dips_relaxed": [{"minimum_eV": 3.72, "height_A": 0.56, "nearest_neighbours_A": {"S": [2.59], "Zr": [2.77, 2.79, 3.14, 3.27]}}]}, {"minimum_eV": 0.0, "height_A": -3.25, "nearest_neighbours_A": {"S": [2.6, 2.6, 2.6], "Zr": [3.42]}}]}, "structures": {"about": "Cartesian positions in Å, from r²SCAN+rVV10, of the guest and of 24 of the sheet's atoms about its way.", "cell": [[14.714, 0.0, 0.0], [-7.357, 12.742, 0.0], [0.0, 0.0, 17.0]], "empty": ["Zr -0.92 1.59 0.00", "S 0.92 0.53 1.44", "S -0.92 -0.53 -1.44", "S -0.92 3.72 1.44", "S -2.76 2.65 -1.44", "Zr 0.92 -1.59 0.00", "S 2.76 -2.65 1.44", "S 0.92 -3.72 -1.44", "Zr 2.76 1.59 0.00", "S 4.60 0.53 1.44", "S 2.76 -0.53 -1.44", "Zr 0.92 4.78 0.00", "S 2.76 3.72 1.44", "S 0.92 2.65 -1.44", "Zr 4.60 -1.59 0.00", "S 4.60 2.65 -1.44", "S -4.60 -2.65 1.44", "Zr -4.60 1.59 0.00", "S -2.76 0.53 1.44", "S -4.60 -0.53 -1.44", "Zr -0.92 -4.78 0.00", "Zr -2.76 -1.59 0.00", "S -0.92 -2.65 1.44", "S -2.76 -3.72 -1.44"], "landing_from_above": ["Sn 0.92 -1.59 3.00", "Zr -0.99 1.63 -0.05", "S 0.92 0.43 1.37", "S -0.99 -0.48 -1.56", "S -0.91 3.68 1.47", "S -2.81 2.67 -1.42", "Zr 0.92 -1.59 -0.42", "S 2.67 -2.60 1.37", "S 0.92 -3.81 -1.56", "Zr 2.83 1.63 -0.05", "S 4.55 0.50 1.45", "S 2.83 -0.48 -1.57", "Zr 0.92 4.78 0.00", "S 2.75 3.68 1.46", "S 0.92 2.64 -1.42", "Zr 4.67 -1.55 -0.05", "S 4.65 2.67 -1.43", "S -4.56 -2.65 1.46", "Zr -4.62 1.60 0.11", "S -2.72 0.50 1.46", "S -4.63 -0.49 -1.43", "Zr -0.92 -4.86 -0.05", "Zr -2.83 -1.55 -0.05", "S -0.83 -2.60 1.37", "S -2.75 -3.71 -1.42"], "top_of_the_path": ["Sn 0.20 -0.21 -0.65", "Zr -1.17 2.08 -1.34", "S 1.26 0.33 2.19", "S -1.53 -0.31 -2.45", "S -0.91 3.48 0.77", "S -3.32 3.04 -1.98", "Zr 1.09 -1.95 1.29", "S 3.20 -2.99 2.08", "S 1.00 -3.53 -0.82", "Zr 2.75 1.44 0.52", "S 4.71 0.54 1.74", "S 2.73 -0.68 -0.92", "Zr 0.92 4.79 -0.45", "S 2.53 3.82 1.35", "S 1.05 2.87 -2.02", "Zr 4.70 -1.67 0.41", "S 4.48 2.51 -1.20", "S -4.47 -2.58 1.21", "Zr -4.60 1.61 -0.24", "S -2.41 0.70 0.72", "S -4.72 -0.54 -1.63", "Zr -0.93 -4.82 0.26", "Zr -2.70 -1.54 -0.41", "S -1.24 -2.66 1.66", "S -2.55 -3.84 -1.48"]}, "notes_on_the_results": {"doubts": ["The finer k-mesh moved r²SCAN+rVV10's binding energy from 2.73 to 2.45 eV, so it probably depends on the cell's size too. On that mesh the guest leaves a band partly filled, which at this coverage costs an energy that a lone atom wouldn't pay."]}, "run_times": ["relaxation with r²SCAN+rVV10 in our DFT code (3 atoms): 7 s on 8 vCPUs (AMD EPYC).", "starting structures, relaxed by the learned potential PET-MAD-S 1.6 (48 atoms): 31 s on 4 vCPUs (AMD EPYC).", "r²SCAN+rVV10 relaxations in our DFT code, with searches for lower electronic states, 8 runs (48 to 49 atoms): 28 to 394 s each on 16 vCPUs (AMD EPYC, Intel Xeon).", "a search for resting places and paths, by the learned potential PET-MAD-S 1.6 (49 atoms): 692 s on 8 vCPUs (AMD EPYC).", "r²SCAN+rVV10 climbing elastic band in our DFT code, with a search for lower electronic states at its top, 2 runs (49 atoms): 1,126 to 1,555 s each on 16 vCPUs (Intel Xeon).", "single points in our DFT code, with searches for lower electronic states, by r²SCAN+rVV10, rev-vdW-DF2, RPBE, 5 runs (1 to 49 atoms): 109 to 601 s each on 16 vCPUs (AMD EPYC, AMD EPYC 9755, Intel Xeon).", "HSE06+rVV10 single point in our DFT code, started from r²SCAN+rVV10's, with searches for lower electronic states, 2 runs (49 atoms): 28 to 40 s each on one H100.", "single points in our DFT code, with searches for lower electronic states, by r²SCAN+rVV10 (48 atoms): 29 s on 16 vCPUs (Intel Xeon).", "HSE06+rVV10 single point in our DFT code, started from r²SCAN+rVV10's, with searches for lower electronic states, 2 runs (1 to 48 atoms): 22 to 26 s each on one H200.", "r²SCAN+rVV10 relaxation of the solid metal in our DFT code (2 atoms): 19 s on 8 vCPUs (AMD EPYC)."]}